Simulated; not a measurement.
{"formula": "Y2Cu2O2TeSe", "space_group": "P4mm", "property": "band gap under pressure", "method": {"name": "r²SCAN, from cells of slightly less and more volume with the shape and atoms relaxed, at 0 K", "program": "dft", "known_error": "In our tests of r²SCAN on nine mostly stiff crystals without moments, the gap's dE/d ln V was on average 1.0 eV from the measured one and its dE/dP 7 meV per GPa, though a soft crystal's error per GPa can be many times that."}, "notes": ["The slopes leave out spin–orbit coupling, which can change them.", "The remaining notes are on the crystal's structure and ground state.", "r²SCAN puts Cu's and Ag's filled d levels too high, so such a compound's gap is typically 0.6 to 1.1 eV too narrow, and can close.", "With spin–orbit coupling a gap in r²SCAN is usually too narrow, so it needn't be nearer the real one than the gap without."], "structure": {"cell": {"a": 3.929, "c": 9.057}, "sites": [["Y", "1a", 0, 0, 0], ["Y", "1b", 0.5, 0.5, 0.241], ["Cu", "2c", 0.5, 0, 0.6492], ["O", "2c", 0.5, 0, 0.1207], ["Te", "1a", 0, 0, 0.4505], ["Se", "1b", 0.5, 0.5, 0.8176]], "relaxed_in": "r²SCAN", "starting_structure": "a calculated one from the Open Quantum Materials Database"}, "values": {"gap_slope_with_pressure_meV_per_GPa": 48.7, "gap_slope_with_log_volume_eV": -4.13, "least_direct_gap_slope_with_log_volume_eV": -4.13, "hydrostatic_bulk_modulus_GPa": 84.7}, "ground_state": {"method": "r²SCAN", "program": "dft", "energy_above_hull_meV_per_atom": 67, "band_gap_eV": 1.57, "band_gap_with_spin_orbit_eV": 1.43, "magnetic_order": "none"}, "notes_on_the_results": {"notes": ["With 2% less and more volume (steps of 0.02 in ln V), and the shape and atoms relaxed, the pressure changes by +1.77 and −1.62 GPa, which is a bulk modulus of 84.7 GPa. Each 1% of volume changes a by 0.25% and c by 0.50%.", "The r²SCAN gap changes by +82 meV when squeezed and by −83 meV when stretched, so dE/d ln V is −4.13 eV and dE/dP is 48.7 meV per GPa.", "The gap stays direct, so the least direct gap has nearly the same slope."]}, "run_times": {"this_property": ["r²SCAN relaxation in a fixed cell, 5 runs (8 atoms, 256 k-points): from 18 s (2 steps) to 28 s (4 steps) on 4 vCPUs (AMD EPYC), summing to 2.0 min.", "r²SCAN single point with band energies, 3 runs (8 atoms, 64 k-points, bands at 24 k-points): 10 s each on 4 vCPUs (AMD EPYC), summing to 30 s.", "Together these used 9.9 vCPU-minutes."]}}